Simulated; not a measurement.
{"formula": "Ta4AlGe", "space_group": "I422", "property": "relaxed structure and formation energy", "method": {"name": "r²SCAN", "program": "our DFT code", "known_error": "On alloys and other crystals with few anions or none in our tests, it missed measured formation enthalpies by 0.05 eV per atom and volumes by 1.5% on average. Its competing phases and elements may have used any of our builds. Put on one zero, their energies agreed within 0.13 meV per atom in nine of ten, but about one magnetic run in fifty ended in another state."}, "notes": ["A learned potential took the relaxation's first steps, and DFT finished it. No distortion of lower symmetry was looked for, except any that an order of spins or orbitals brings, so the crystal may be unstable against one.", "The values with spin–orbit coupling rest on a further run, with no atom moved. All the others leave it out. In our tests on six compounds, our DFT code and VASP differed by 0.01 eV per atom on average in the coupling's effect on the formation energy.", "The hull is built from a list of measured and predicted phases of these elements, in the same method. Most of those were relaxed by a learned potential and then loosely by DFT, which in a few left the potential's cell as it was.", "In our tests the cohesive energies of 22 transition metals missed by 0.4 eV per atom on average, and a compound carries its elements' errors in proportion.", "The states at the Fermi level are averaged over about 0.1 eV.", "The formation energy is relative to bcc Ta, fcc Al and diamond Ge.", "Our list of phases has no other structure of this formula, so none was compared."], "values": {"formation_energy_eV_per_atom": -0.312, "energy_above_hull_meV_per_atom": 43, "cohesive_energy_eV_per_atom": 6.86, "band_gap_eV": 0.0, "states_at_fermi_level_per_eV_per_atom": 0.53, "unenhanced_sommerfeld_coefficient_mJ_per_K2_per_mol_of_atoms": 1.24, "density_g_per_cm3": 13.53, "volume_Å3_per_atom": 16.84, "magnetic_order": "none", "formation_energy_with_spin_orbit_eV_per_atom": -0.33, "band_gap_with_spin_orbit_eV": 0.0, "states_at_fermi_level_with_spin_orbit_per_eV_per_atom": 0.58, "dimensions_of_bonding": 3, "is_polar": false, "nearest_neighbours_Å": {"Al–Ge": 2.56, "Ta–Al": 2.69}, "neighbours": {"Ta": "2 Al at 2.69 Å, 2 Ge at 2.69 Å and 11 Ta at 2.82 to 3.34 Å", "Al": "2 Ge at 2.56 Å and 8 Ta at 2.69 Å", "Ge": "2 Al at 2.56 Å and 8 Ta at 2.69 Å"}, "lowest_mixture_of_other_formulas": [{"formula": "Ta5AlGe2", "space_group": "I4/mcm", "share_of_atoms": 0.444, "formation_energy_eV_per_atom": -0.41, "structure_is_by_analogy": true}, {"formula": "Ta2Al", "space_group": "P4_2/mnm", "share_of_atoms": 0.333, "formation_energy_eV_per_atom": -0.302, "structure_is_from": "the Materials Project"}, {"formula": "Ta3Ge", "space_group": "P4_2/n", "share_of_atoms": 0.222, "formation_energy_eV_per_atom": -0.329, "structure_is_from": "the Materials Project"}], "energy_above_that_mixture_meV_per_atom": 43}, "structure": {"cell": {"a": 6.283, "c": 5.12}, "sites": [["Ta", "8j", 0.1589, 0.6589, 0.25], ["Al", "2a", 0, 0, 0], ["Ge", "2b", 0, 0, 0.5]], "relaxed_in": "r²SCAN", "before_relaxation": {"source": "a calculated one, made by putting other elements into a structure from the Materials Project or the Crystallography Open Database and relaxing it with the learned potential PET-OMat", "space_group": "I422", "cell": {"a": 6.306, "c": 5.168}, "sites": [["Ta", "8j", 0.157, 0.657, 0.25], ["Al", "2a", 0, 0, 0], ["Ge", "2b", 0, 0, 0.5]]}}, "notes_on_the_results": {"notes": ["No lower state came from starting with parallel spins."]}, "run_times": {"relaxation_and_ground_state": ["The learned potential PET-MAD, first guess at the structure, which DFT may not use (6 atoms): 12 s on 4 vCPUs (AMD EPYC).", "Our DFT code, r²SCAN single point, 5 runs (6 atoms): from 5 s (7×7×7 k-mesh, spin-polarised, light settings) to 12 s (7×7×7 k-mesh, light settings) on 4 vCPUs, summing to 42 s.", "Our DFT code, r²SCAN relaxation, 2 runs (6 atoms): 11 s (360 k-points, 6 steps) and 23 s (864 k-points, 3 steps) on 4 vCPUs.", "Our DFT code, r²SCAN single point with band energies (6 atoms, 8×8×8 k-mesh, bands at 216 k-points): 24 s on 4 vCPUs (Intel Xeon 6975P-C).", "Our DFT code, r²SCAN single point with density of states (6 atoms, 6×6×6 k-mesh, 12×12×12 k-mesh for the density of states): 17 s on 4 vCPUs (Intel Xeon Platinum 8488C).", "Our DFT code, r²SCAN+SOC single point with density of states (6 atoms, 6×6×6 k-mesh, 12×12×12 k-mesh for the density of states): 64 s on 4 vCPUs (Intel Xeon 6975P-C).", "Together these used 13 vCPU-minutes."]}}